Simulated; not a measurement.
{"formula": "Ca2ScIrO6", "space_group": "P2_1/c", "property": "Mössbauer parameters", "of": {"nucleus": "193Ir"}, "method": {"name": "r²SCAN", "program": "dft", "known_error": "These runs use the DFT code's usual PAW data, as the ground state did."}, "notes": ["The hyperfine field rests on the calculated magnetic order, leaves out its orbital and dipolar parts, which can be as large, and isn't given as a value. It has hardly been tested at this nucleus, and may be several times off.", "Spin–orbit coupling is left out, which can move the gradients at and beside Ir. In our tests it moved some heavy elements' by next to nothing, and Bi's in Bi₂Se₃ by over half.", "The gradients are those of the magnetic state, whose order, uneven filling of the orbitals or slight distortion can give a site a gradient or an asymmetry that the structure's symmetry forbids.", "The gradient at Ir depends on how its open d shell is filled, which spin–orbit coupling, left out here, can change. In our tests on four salts of Fe with nearly degenerate d orbitals, the splittings were mostly 1.6 to 3 times too large.", "The remaining notes are on the crystal's structure and ground state.", "Without a U, r²SCAN can turn an insulating oxide or halide with moments into a metal.", "The magnetic orders were compared without spin–orbit coupling, which is strong on Ir, and can change which is lowest.", "r²SCAN can give a metal moments that are too large, or that the real one lacks, and can choose the wrong order."], "caution": "The crystal's structure or ground state is in some doubt; see the notes after the results.", "values": {"sites": {"Ir": {"isomer_shift_mm_per_s": -0.11, "quadrupole_splitting_mm_per_s": -0.83, "Vzz_1e21_V_per_m2": -5.03, "asymmetry": 0.64, "Vzz_axis": "at 51° to its shortest bond (to O)", "contact_hyperfine_field_T": null}}}, "structure": {"cell": {"a": 5.443, "b": 5.61, "c": 9.472, "beta": 124.76}, "sites": [["Ca", "4e", 0.2637, 0.0543, 0.7498], ["Sc", "2a", 0, 0, 0], ["Ir", "2d", 0.5, 0, 0.5], ["O", "4e", 0.1648, 0.0286, 0.2579], ["O", "4e", 0.2567, 0.6976, 0.0477], ["O", "4e", 0.3572, 0.2118, 0.0498]], "relaxed_in": "r²SCAN", "starting_structure": "a calculated one from the Alexandria database"}, "ground_state": {"method": "r²SCAN", "program": "dft", "energy_above_hull_meV_per_atom": 0, "magnetic_order": "ferromagnetic"}, "notes_on_the_results": {"notes": ["The parameters are for atoms at rest. Velocities are for the γ ray of 73 keV. The splitting has the sign of eQVzz, for the ground level's tabulated quadrupole moment Q of +751 mb (Stone, IAEA, INDC(NDS)-0833, 2021).", "At Ir the calculation gives a contact hyperfine field of −56.8 T, counted as positive along the crystal's net spin moment.", "By Löwdin's projections in the DFT code, Ir's d orbitals hold 6.76 electrons, and dxy + dx²−y² − (dxz + dyz)/2 − dz² is −0.06, with z along the axis of Vzz. These counts move charge from anions to cations, so they compare only between sites with like neighbours, and to about 0.03 electron. A positive imbalance makes Vzz more positive, but uneven p orbitals, which aren't counted, often outweigh it.", "The isomer shift is against Ir metal, from the density at the nucleus by a straight line that is fitted to the measured shifts of 7 sites. So few sites make the known error itself unsure, and five of them are complex ions, which we calculated in salts of our own choice.", "The remaining notes are on the crystal's structure and ground state.", "The gap depends on the magnetic order: on the k-points of the final runs in r²SCAN, an order with opposed spins at +8.5 meV per Ir has a gap of about 0.3 eV, where the given order has none.", "Spin–orbit coupling takes the ground state's density of states at the Fermi level from 0.32 to 0.25 per eV per atom.", "By the formula's charges, its Ir has four 5d electrons, and in an octahedron spin–orbit coupling usually leaves such an ion with no moment (J = 0). So the real crystal may well have no moments on Ir, and no order of them. In our tests K₂OsBr₆ and Ba₂YIrO₆ kept their moments even with the coupling, though both are really non-magnetic (Warzanowski et al., doi:10.1103/PhysRevB.108.125120, 2023; and Hammerath et al., arXiv:1707.06027, 2017)."]}, "run_times": {"this_property": ["r²SCAN single point with electric field gradients (20 atoms, 768 k-points, spin-polarised): 87 s on 16 vCPUs (Intel Xeon).", "r²SCAN single point with electric field gradients on a coarser k-mesh as a check (20 atoms, 378 k-points, spin-polarised): 45 s on 16 vCPUs (Intel Xeon).", "r²SCAN single point (20 atoms, 378 k-points, spin-polarised): 68 s on 16 vCPUs (AMD EPYC).", "Together these used 53 vCPU-minutes."]}}